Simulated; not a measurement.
{"formula": "ZnTeO4", "space_group": "P2/c", "property": "lattice thermal conductivity", "of": {"temperature_K": 300}, "method": {"name": "the phonons' Boltzmann equation with three-phonon, four-phonon and isotope scattering, and wave-like tunnelling between branches, on forces from r²SCAN", "program": "The DFT code, phono3py 4.13 and FourPhonon 1.3, with our own scripts for the force constants", "known_error": "In our test of r²SCAN near 300 K on 44 crystals that are bonded in three dimensions, it lay typically 13% above single crystals' measured values and 50% above polycrystals', and one in ten was off by a factor of 2."}, "notes": ["The crystal is taken as perfectly ordered, and any mixing of its elements on one kind of site, as in a solid solution, would usually lower the conductivity, and greatly if their masses differ widely.", "The conductivity is a mean over directions, for the perfect lattice as it is at 0 K, whether or not that survives to this temperature.", "The force constants were fitted to the forces in 118 randomly displaced supercells, with Born charges found by perturbation theory with r²SCAN.", "The strongest bonds set the cubic forces' share, which says little of a loosely held atom.", "The carriers' medians are weighted by the heat that each mode carries, and that of the free path needn't be the product of the other two. These medians follow whichever modes still carry the heat, so more scattering can raise them.", "Branches are counted from the lowest at each wavevector.", "The phonons' mesh has 729 wavevectors, and a listed mode's share of the heat is that of all its equivalent wavevectors together. The modes nearest Γ also stand for the longer waves that the mesh misses, so their shares, and those of the lowest frequencies, depend on the mesh.", "Tunnelling between branches is in the conductivity, and is left out of the shares of the heat and of the medians.", "An element's sites are numbered in the order in which the structure lists them.", "Wavevectors q are in the reciprocal axes of the conventional cell.", "The values leave out spin–orbit coupling.", "The remaining notes are on the crystal's structure and ground state.", "The gap of an oxide of Zn, Cd, In or tetravalent Sn in r²SCAN is often half the real one."], "values": {"conductivity_W_per_m_K": 6.2, "conductivity_by_axis_W_per_m_K": {"a": 6.3, "b": 5.3, "c": 6.7}, "principal_conductivities_W_per_m_K": [5.3, 5.3, 7.9], "isotopically_pure_conductivity_W_per_m_K": 6.3, "conductivity_in_100_nm_grains_W_per_m_K": 4.3, "conductivity_by_axis_within_one_100_nm_grain_W_per_m_K": {"a": 4.2, "b": 3.6, "c": 4.9}, "frequency_below_which_heat_is_carried_in_100_nm_grains_cm-1": {"50%": 90, "90%": 362}, "percent_of_heat_by_the_lowest_three_branches_in_100_nm_grains": 63, "lattice_thermal_diffusivity_mm2_per_s": 2.2, "isochoric_heat_capacity_MJ_per_m3_K": 2.76, "heat_carriers": {"median_free_path_nm": 28, "median_speed_km_per_s": 3.0, "median_lifetime_ps": 8.8, "percent_of_heat_capacity_that_carries_half_the_heat": 0.94}, "frequency_below_which_heat_is_carried_cm-1": {"50%": 71, "90%": 291}, "percent_of_heat_by_frequency_cm-1": {"0 to 50": 29, "50 to 100": 41, "100 to 150": 9, "150 to 200": 5, "200 to 250": 3, "250 to 300": 4, "300 to 350": 2, "350 to 400": 1, "400 to 450": 1, "over 450": 5}, "percent_of_heat_by_branch": {"1": 20, "2": 26, "3": 28, "4": 1, "5": 1, "6": 1, "7 to 36": 22}, "modes_that_carry_the_most_heat": [{"branch": 3, "at": "q = (1/9, 0, 0)", "equivalent_wavevectors": 2, "frequency_cm-1": 48, "speed_km_per_s": 6.2, "lifetime_ps": 52, "percent_of_heat": 5.8}, {"branch": 3, "at": "q = (0, 0, 1/9)", "equivalent_wavevectors": 2, "frequency_cm-1": 51, "speed_km_per_s": 6.8, "lifetime_ps": 28, "percent_of_heat": 3.5}, {"branch": 2, "at": "q = (0, 1/9, 0)", "equivalent_wavevectors": 2, "frequency_cm-1": 24, "speed_km_per_s": 3.6, "lifetime_ps": 120, "percent_of_heat": 3.4}, {"branch": 3, "at": "q = (0, 1/9, 1/9)", "equivalent_wavevectors": 4, "frequency_cm-1": 63, "speed_km_per_s": 6.2, "lifetime_ps": 16, "percent_of_heat": 2.7}, {"branch": 1, "at": "q = (1/9, 1/9, 0)", "equivalent_wavevectors": 4, "frequency_cm-1": 30, "speed_km_per_s": 2.9, "lifetime_ps": 59, "percent_of_heat": 2.3}, {"branch": 3, "at": "q = (0, 1/9, 0)", "equivalent_wavevectors": 2, "frequency_cm-1": 38, "speed_km_per_s": 5.7, "lifetime_ps": 29, "percent_of_heat": 2.1}, {"branch": 3, "at": "q = (1/9, 1/9, 0)", "equivalent_wavevectors": 4, "frequency_cm-1": 62, "speed_km_per_s": 5.9, "lifetime_ps": 12, "percent_of_heat": 1.9}, {"branch": 2, "at": "q = (1/9, 0, −1/9)", "equivalent_wavevectors": 2, "frequency_cm-1": 35, "speed_km_per_s": 3.2, "lifetime_ps": 61, "percent_of_heat": 1.5}], "heat_capacity_weighted_anharmonic_linewidth_percent_of_frequency": 1.7, "cubic_forces_at_classical_thermal_displacements_percent_of_harmonic": 13, "four_phonon_percent_of_heat_carrying_phonons_scattering": 11, "tunnelling_percent_of_conductivity": 5}, "structure": {"cell": {"a": 4.702, "b": 5.661, "c": 5.042, "beta": 94.15}, "sites": [["Zn", "2e", 0, 0.1541, 0.25], ["Te", "2f", 0.5, 0.6639, 0.25], ["O", "4g", 0.2406, 0.1236, 0.5921], ["O", "4g", 0.2817, 0.3962, 0.0624]], "relaxed_in": "r²SCAN", "starting_structure": "a calculated one, made by putting other elements into a structure from the Materials Project or the Crystallography Open Database and relaxing it with the learned potential PET-OMat"}, "ground_state": {"method": "r²SCAN", "program": "dft", "energy_above_hull_meV_per_atom": 0, "magnetic_order": "none"}, "notes_on_the_results": {"notes": ["The direction of the lowest principal value lies 38° from a.", "The conductivity would be 13% higher without four-phonon scattering, and unchanged in the relaxation-time approximation.", "Our own correction for the longest sound waves, which phono3py's mesh samples poorly, gives 13% of the conductivity.", "The grains' walls are taken to scatter every phonon. The conductivity in grains includes 0.29 W/(m K) of tunnelling, which was calculated again with the walls' scattering added to the modes' widths. The values by axis within one grain include tunnelling.", "Tunnelling isn't calculated again for the mean values without four-phonon scattering and with one isotope of each element, but is held at 0.29 W/(m K).", "By the fitted force constants, the lowest optical mode at Γ is 115 cm⁻¹, moving the atoms mostly along a, with 96% of its kinetic energy on Zn; and the lowest mode of the waves that double the cell, at q = (1/2, 0, 0), is 80 cm⁻¹, moving the atoms mostly along c, with 75% of its kinetic energy on Te and 24% on O (19% on O2). A mode can be low because its atoms are heavy, so these shares needn't show which atom is held most loosely.", "A separate calculation of its harmonic spectrum, by frozen waves, found no imaginary mode at its own wavevectors."]}, "run_times": {"this_property": ["Drawing of randomly displaced supercells: 3 s on 4 vCPUs (AMD EPYC).", "r²SCAN single point, 98 runs: from 7 s (48 atoms, 12 k-points) to 19 s (36 atoms, 48 k-points) on 16 vCPUs (AMD EPYC), summing to 17 min.", "r²SCAN single point, 24 runs (36 atoms): from 16 s (16 k-points) to 26 s (18 k-points) on 4 vCPUs (AMD EPYC), summing to 8.6 min.", "r²SCAN DFPT permittivity and Born charges with their ground state (12 atoms, 108 k-points, further k-points of its own for the field's response): 40 s on 16 vCPUs (AMD EPYC).", "phono3py and FourPhonon, phonon Boltzmann transport with three-phonon scattering and randomly sampled four-phonon processes, after a fit of force constants to given forces (12 atoms, 729 three-phonon q-points): 5.8 min on 16 vCPUs (AMD EPYC).", "Together these used 7.0 vCPU-hours."]}}